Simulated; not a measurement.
{"formula": "U2(PO4)3", "space_group": "Cc", "property": "electric field gradients and quadrupole couplings", "method": {"name": "r²SCAN+U (U = 1 eV on uranium)", "program": "dft", "known_error": "In our tests on 74 crystals, none a known magnet or with a U, 83 quadrupole couplings lay typically 10% from the measured ones, but small ones can be far off, and in four salts with nearly degenerate d orbitals Fe's Mössbauer splittings were mostly 1.6 to 3 times too large."}, "notes": ["The gradients are for atoms at rest. Vzz is the tensor's principal value of largest size. A coupling is the size of eQVzz/h, for the isotope's tabulated quadrupole moment Q (Stone, IAEA, INDC(NDS)-0833, 2021). A site's number counts its element's sites in the structure's order.", "Spin–orbit coupling is left out, which can move the gradients at and beside U. In our tests it moved some heavy elements' by next to nothing, and Bi's in Bi₂Se₃ by over half.", "The gradients are those of the magnetic state, whose order, uneven filling of the orbitals or slight distortion can give a site a gradient or an asymmetry that the structure's symmetry forbids. Where it makes a site's atoms differ, the largest is given. An NQR line leaves out the hyperfine field of that order, which would split it.", "The remaining notes are on the crystal's structure and ground state.", "The crystal's structure is within 0.1 Å of space group R3c.", "The ground state's moments on uranium are the spins alone, without the orbital moments that spin–orbit coupling brings. The real moments on uranium, and their order, may be quite different, or they may vanish.", "The ground state's two gaps alone don't show whether spin–orbit coupling has inverted the bands.", "In our tests on UO₂, CeO₂ and CeF₃, the gap in r²SCAN+U was about 1 to 3 eV too narrow (against the measured gaps in Chen and Kaltsoyannis, J. Phys. Chem. C 126, 11426, 2022; Lukens et al., Chemical Science, 2023; and Itoh et al., Journal of Luminescence, 2009).", "With spin–orbit coupling a gap in r²SCAN+U is usually too narrow, unless the bands are inverted, so it needn't be nearer the real one than the gap without.", "r²SCAN+U can choose the wrong magnetic order, or give one to a crystal that really has none.", "With a U, an order of the f orbitals can distort a crystal far more than it really does."], "caution": "The crystal's structure or ground state is in some doubt; see the notes after the results.", "structure": {"cell": {"a": 16.149, "b": 9.263, "c": 9.582, "beta": 124.45}, "sites": [["U", "4a", 0, 0.2494, 0], ["U", "4a", 0.2158, 0.2496, 0.6454], ["P", "4a", 0.116, 0.0333, 0.8278], ["P", "4a", 0.2479, 0.4018, 0.3313], ["P", "4a", 0.4653, 0.1184, 0.8269], ["O", "4a", 0.0482, 0.0591, 0.1725], ["O", "4a", 0.0549, 0.1345, 0.8604], ["O", "4a", 0.0598, 0.3098, 0.483], ["O", "4a", 0.1564, 0.3324, 0.178], ["O", "4a", 0.1832, 0.0656, 0.4845], ["O", "4a", 0.1876, 0.1219, 0.8016], ["O", "4a", 0.2443, 0.4326, 0.8047], ["O", "4a", 0.2458, 0.3758, 0.4899], ["O", "4a", 0.344, 0.3416, 0.361], ["O", "4a", 0.3721, 0.1907, 0.8051], ["O", "4a", 0.4644, 0.1452, 0.6698], ["O", "4a", 0.4648, 0.0421, 0.3578]], "relaxed_in": "r²SCAN+U (U = 1 eV on uranium)", "starting_structure": "a guess, made by putting other elements into another crystal's structure, and relaxing or resizing it with learned potentials"}, "values": {"sites": {"U1": {"Vzz_1e21_V_per_m2": null}, "U2": {"Vzz_1e21_V_per_m2": null}, "P1": {"Vzz_1e21_V_per_m2": -2.01, "asymmetry": 0.67}, "P2": {"Vzz_1e21_V_per_m2": -2.09, "asymmetry": 0.65}, "P3": {"Vzz_1e21_V_per_m2": -1.98, "asymmetry": 0.68}, "O1": {"Vzz_1e21_V_per_m2": 9.03, "asymmetry": 0.04, "Vzz_axis": "towards a neighbouring P", "isotope": "17O", "quadrupole_coupling_size_MHz": 5.59, "highest_NQR_line_MHz": 1.68}, "O2": {"Vzz_1e21_V_per_m2": 9.06, "asymmetry": 0.04, "Vzz_axis": "towards a neighbouring P", "isotope": "17O", "quadrupole_coupling_size_MHz": 5.61, "highest_NQR_line_MHz": 1.68}, "O3": {"Vzz_1e21_V_per_m2": 9.28, "asymmetry": 0.08, "Vzz_axis": "towards a neighbouring P", "isotope": "17O", "quadrupole_coupling_size_MHz": 5.75, "highest_NQR_line_MHz": 1.72}, "O4": {"Vzz_1e21_V_per_m2": 9.05, "asymmetry": 0.06, "Vzz_axis": "towards a neighbouring P", "isotope": "17O", "quadrupole_coupling_size_MHz": 5.6, "highest_NQR_line_MHz": 1.68}, "O5": {"Vzz_1e21_V_per_m2": 9.28, "asymmetry": 0.07, "Vzz_axis": "towards a neighbouring P", "isotope": "17O", "quadrupole_coupling_size_MHz": 5.74, "highest_NQR_line_MHz": 1.72}, "O6": {"Vzz_1e21_V_per_m2": 9.26, "asymmetry": 0.12, "Vzz_axis": "towards a neighbouring P", "isotope": "17O", "quadrupole_coupling_size_MHz": 5.73, "highest_NQR_line_MHz": 1.71}, "O7": {"Vzz_1e21_V_per_m2": 9.23, "asymmetry": 0.12, "Vzz_axis": "towards a neighbouring P", "isotope": "17O", "quadrupole_coupling_size_MHz": 5.71, "highest_NQR_line_MHz": 1.71}, "O8": {"Vzz_1e21_V_per_m2": 9.22, "asymmetry": 0.08, "Vzz_axis": "towards a neighbouring P", "isotope": "17O", "quadrupole_coupling_size_MHz": 5.71, "highest_NQR_line_MHz": 1.71}, "O9": {"Vzz_1e21_V_per_m2": 9.01, "asymmetry": 0.05, "Vzz_axis": "towards a neighbouring P", "isotope": "17O", "quadrupole_coupling_size_MHz": 5.58, "highest_NQR_line_MHz": 1.67}, "O10": {"Vzz_1e21_V_per_m2": 9.24, "asymmetry": 0.12, "Vzz_axis": "towards a neighbouring P", "isotope": "17O", "quadrupole_coupling_size_MHz": 5.72, "highest_NQR_line_MHz": 1.71}, "O11": {"Vzz_1e21_V_per_m2": 9.01, "asymmetry": 0.02, "Vzz_axis": "towards a neighbouring P", "isotope": "17O", "quadrupole_coupling_size_MHz": 5.58, "highest_NQR_line_MHz": 1.67}, "O12": {"Vzz_1e21_V_per_m2": 9.05, "asymmetry": 0.05, "Vzz_axis": "towards a neighbouring P", "isotope": "17O", "quadrupole_coupling_size_MHz": 5.6, "highest_NQR_line_MHz": 1.68}}}, "ground_state": {"method": "r²SCAN+U", "program": "dft", "energy_above_hull_meV_per_atom": 0, "magnetic_order": "ferromagnetic", "kind_of_order_is_decided_in_this_method": false}, "notes_on_the_results": {"notes": ["In 10²¹ V/m², Vzz comes out as +11.6 (asymmetry 0.38) at U1 and −2.41 (asymmetry 0.19) at U2. That isn't given as a value, since the f shell may be partly filled, and this calculation can't be relied on for which of its orbitals are filled.", "By Löwdin's projections, O3's p orbital along the axis of Vzz holds 1.50 electrons, and the two across it 1.74 each on average; O5's p orbital along the axis of Vzz holds 1.50 electrons, and the two across it 1.74 each on average; O6's p orbital along the axis of Vzz holds 1.50 electrons, and the two across it 1.73 each on average. These counts move charge from anions to cations, so they compare only between sites with like neighbours, and to about 0.03 electron. In our tests such counts followed large changes of a gradient, but not always those of about 10%.", "The remaining notes are on the crystal's structure and ground state.", "The crystal's relaxation began in space group R-3c with 34 atoms in the primitive cell, and didn't keep that symmetry.", "The magnetic order is undecided, since no other order was obtained on this structure.", "The electrons with a U may settle in several states, and this is the lowest that a search found in this cell."]}, "run_times": {"this_property": ["r²SCAN+U single point with electric field gradients (34 atoms, 72 k-points, spin-polarised): 2.9 min on 16 vCPUs (Intel Xeon).", "r²SCAN+U single point (34 atoms, 72 k-points, spin-polarised): 66 s on 16 vCPUs (AMD EPYC).", "Together these used 64 vCPU-minutes."]}}